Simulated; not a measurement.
{"formula": "In3GaSb4", "space_group": "I-42m", "property": "Raman spectrum", "method": {"name": "harmonic modes at Γ, from force constants by displacements in r²SCAN+rVV10, and Born charges and Raman tensors by perturbation theory in r²SCAN, with Placzek's formula for a powder's areas at 532 nm and 300 K, off resonance", "program": "The DFT code, with our own scripts for the modes, their symmetries and their areas", "known_error": "In our tests on 40 insulators, half of 110 measured Raman lines were met within 1.4%, and nine in ten within 7%."}, "notes": ["Strongest means of largest area. Widths aren't calculated, and a narrow line may stand taller.", "Only a few kinds of bond are examined in naming a mode's motion, so it may also stretch others.", "Polar modes are given at their transverse frequencies, with only the Raman area that is scattered within about 15 cm⁻¹ of those. Their longitudinal and oblique waves scatter at other frequencies, and are left out of the lines, the total and the shares.", "The values leave out spin–orbit coupling.", "The remaining notes are on the crystal's structure and ground state.", "With spin–orbit coupling a gap in r²SCAN+rVV10 is usually too narrow, so it needn't be nearer the real one than the gap without."], "caution": "Some of these results are doubtful; see the notes after them.", "structure": {"cell": {"a": 6.419, "c": 12.813}, "sites": [["In", "2a", 0, 0, 0], ["In", "4d", 0, 0.5, 0.25], ["Ga", "2b", 0, 0, 0.5], ["Sb", "8i", 0.2384, 0.2384, 0.3794]], "relaxed_in": "r²SCAN+rVV10", "starting_structure": "a calculated one from the Alexandria database"}, "values": {"lines_allowed_by_symmetry": 14, "strongest_line_cm-1": null, "strongest_line_percent_of_area": null, "strongest_line_efficiency_1e-9_per_cm_per_sr": null, "total_efficiency_1e-9_per_cm_per_sr": null, "lines": [{"frequency_cm-1": 41, "symmetry": "E", "area_percent_of_strongest": null, "kinetic_energy_and_motion": "In 48%, Sb 46%"}, {"frequency_cm-1": 56, "symmetry": "B1", "area_percent_of_strongest": null, "kinetic_energy_and_motion": "In 62%, Sb 38%"}, {"frequency_cm-1": 60, "symmetry": "B2", "area_percent_of_strongest": null, "kinetic_energy_and_motion": "Sb 41%, In 38%, Ga 20%"}, {"frequency_cm-1": 65, "symmetry": "E", "area_percent_of_strongest": null, "kinetic_energy_and_motion": "Sb 48%, In 40%"}, {"frequency_cm-1": 133, "symmetry": "A1", "area_percent_of_strongest": null, "kinetic_energy_and_motion": "Sb 100%"}, {"frequency_cm-1": 144, "symmetry": "E", "area_percent_of_strongest": null, "kinetic_energy_and_motion": "In 78%, Ga 16%; stretches In–Sb"}, {"frequency_cm-1": 149, "symmetry": "A1", "area_percent_of_strongest": null, "kinetic_energy_and_motion": "Sb 100%"}, {"frequency_cm-1": 162, "symmetry": "B2", "area_percent_of_strongest": null, "kinetic_energy_and_motion": "In 77%; stretches In–Sb"}, {"frequency_cm-1": 174, "symmetry": "E", "area_percent_of_strongest": null, "kinetic_energy_and_motion": "Sb 54%, In 46%; stretches In–Sb"}, {"frequency_cm-1": 176, "symmetry": "B2", "area_percent_of_strongest": null, "kinetic_energy_and_motion": "Sb 54%, In 45%; stretches In–Sb"}, {"frequency_cm-1": 179, "symmetry": "E", "area_percent_of_strongest": null, "kinetic_energy_and_motion": "Sb 53%, In 46%; stretches In–Sb"}, {"frequency_cm-1": 186, "symmetry": "B1", "area_percent_of_strongest": null, "kinetic_energy_and_motion": "Sb 62%, In 38%; stretches In–Sb"}, {"frequency_cm-1": 202, "symmetry": "E", "area_percent_of_strongest": null, "kinetic_energy_and_motion": "Ga 58%, Sb 38%; stretches Ga–Sb"}, {"frequency_cm-1": 207, "symmetry": "B2", "area_percent_of_strongest": null, "kinetic_energy_and_motion": "Ga 61%, Sb 37%; stretches Ga–Sb"}], "optical_modes_by_where_symmetry_allows_them": {"Raman": "2A1 + 2B1", "Raman and infrared": "4B2 + 6E", "neither Raman nor infrared": "A2"}, "mean_electronic_permittivity": null}, "ground_state": {"method": "r²SCAN+rVV10", "program": "dft", "energy_above_hull_meV_per_atom": 5, "magnetic_order": "none"}, "notes_on_the_results": {"notes": ["In r²SCAN+rVV10 the crystal has almost no gap, so any laser would be in resonance.", "In r²SCAN+rVV10 the least direct gap is only 0.16 eV, under our limit of 0.3 eV, below which the response to a field may not be converged.", "In r²SCAN+rVV10 the least direct gap is only 0.16 eV, under our limit of 0.7 eV, below which a response of third order depends strongly on the gap, and may not be converged. So the lines' areas, the permittivity and any longitudinal frequency are unsettled, and nothing that rests on them counts as a value.", "Its lines under 50 cm⁻¹ aren't counted among the strongest, in the shares or in the efficiencies. They lie close to the laser's own line, and their areas go nearly as the inverse square of an unsure frequency. As calculated, and in percent of the strongest line above 50 cm⁻¹, the area is 6 at 41 cm⁻¹.", "By the unsettled areas, the line of largest area above 50 cm⁻¹, at 202 cm⁻¹ and of symmetry E, has an efficiency of 99458 × 10⁻⁹ per cm and steradian, and 37% of the area of all the transverse lines above 50 cm⁻¹. Together, they have 270253 × 10⁻⁹ per cm and steradian.", "For the three strongest lines above 50 cm⁻¹ by the unsettled areas, the sites with at least 15% of the kinetic energy are: Ga (58%) and Sb (38%) in the E line at 202 cm⁻¹; Sb (53%) and In2 (44%) in the E line at 179 cm⁻¹; Sb (54%), In2 (24%) and In1 (21%) in the B2 line at 176 cm⁻¹. An element's sites are numbered in the structure's order.", "With a least direct gap of only 0.16 eV in r²SCAN+rVV10, the Raman strengths are rough, and in our test a gap of 1.2 eV gave ZnO the wrong strongest line. They grow fast as a gap narrows, so any error in the gap shows in them, and a laser of 2.33 eV that is near the real gap, or above it, gives other strengths, by resonance.", "A separate calculation of its harmonic spectrum, by frozen waves, found no imaginary mode at its own wavevectors.", "The remaining notes are on the crystal's structure and ground state.", "In r²SCAN+rVV10, a gap as narrow as this crystal's is often half the real one, or less."]}, "run_times": {"this_property": ["r²SCAN+rVV10 finite-difference Γ-point phonons with their ground state, 2 runs (8 atoms): 54 s (147 k-points) and 2.7 min (600 k-points) on 16 vCPUs (AMD EPYC).", "r²SCAN DFPT permittivity and Born charges with their ground state (8 atoms, 147 k-points, 8×8×8 k-mesh for the density and further k-points of its own for the field's response): 2.8 min on 4 vCPUs (AMD EPYC).", "r²SCAN DFPT Raman tensors and χ⁽²⁾ with their ground state (8 atoms, 4×4×4 k-mesh, 7×7×7 k-mesh for the density and further k-points of its own for the field's response): 20 min on 16 vCPUs (AMD EPYC).", "Together these used 6.5 vCPU-hours."]}}